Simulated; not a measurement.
{"formula": "KSrPO4", "space_group": "Pnma", "property": "electric field gradients and quadrupole couplings", "method": {"name": "r²SCAN", "program": "dft", "known_error": "In our tests on 74 crystals, 83 quadrupole couplings of various elements lay typically 10% from the measured ones, and within 25% four times in five, though small ones can be far off."}, "notes": ["The gradients are for atoms at rest. Vzz is the tensor's principal value of largest size. A coupling is the size of eQVzz/h, for the isotope's tabulated quadrupole moment Q (Stone, IAEA, INDC(NDS)-0833, 2021). A site's number counts its element's sites in the structure's order.", "The remaining notes are on the crystal's structure and ground state.", "The gap in r²SCAN is typically 20 to 30% too narrow, by our tests."], "caution": "Some of these results are doubtful; see the notes after them.", "values": {"sites": {"K": {"Vzz_1e21_V_per_m2": 1.2, "asymmetry": 0.04, "Vzz_axis": "at 52° to its shortest bond (to O)", "isotope": "39K", "quadrupole_coupling_size_MHz": 1.75, "highest_NQR_line_MHz": 0.873}, "Sr": {"Vzz_1e21_V_per_m2": -4.83, "asymmetry": 0.97, "isotope": "87Sr", "quadrupole_coupling_size_MHz": 35.6, "highest_NQR_line_MHz": 5.45}, "P": {"Vzz_1e21_V_per_m2": -0.48, "asymmetry": 0.61}, "O1": {"Vzz_1e21_V_per_m2": 7.42, "asymmetry": 0.03, "isotope": "17O", "quadrupole_coupling_size_MHz": 4.6, "highest_NQR_line_MHz": 1.38}, "O2": {"Vzz_1e21_V_per_m2": 8.24, "asymmetry": 0.12, "isotope": "17O", "quadrupole_coupling_size_MHz": 5.1, "highest_NQR_line_MHz": 1.53}, "O3": {"Vzz_1e21_V_per_m2": 7.96, "asymmetry": 0.14, "isotope": "17O", "quadrupole_coupling_size_MHz": 4.93, "highest_NQR_line_MHz": 1.47}}}, "structure": {"cell": {"a": 7.347, "b": 5.549, "c": 9.631}, "sites": [["K", "4c", 0.1571, 0.25, 0.085], ["Sr", "4c", 0.4964, 0.25, 0.8035], ["P", "4c", 0.2279, 0.25, 0.4173], ["O", "4c", 0.0184, 0.25, 0.4237], ["O", "4c", 0.3059, 0.25, 0.5671], ["O", "8d", 0.207, 0.5215, 0.8402]], "relaxed_in": "r²SCAN", "starting_structure": "a measured one from the Crystallography Open Database"}, "ground_state": {"method": "r²SCAN", "program": "dft", "energy_above_hull_meV_per_atom": 0, "magnetic_order": "none"}, "notes_on_the_results": {"notes": ["Among the atoms of K, Vzz lies along 2 different directions.", "Where the asymmetry is near 1, Vzz's sign and axis say little."]}, "run_times": {"this_property": ["r²SCAN single point with electric field gradients (28 atoms, 96 k-points): 10 s on 16 vCPUs (AMD EPYC)."]}}